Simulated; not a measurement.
{"formula": "SrIrPdAl2", "space_group": "P4/nmm", "property": "plasma frequency and Fermi velocity", "method": {"name": "r²SCAN", "program": "The DFT code and BoltzTraP2 26.3.1", "known_error": "In our tests on 28 metals, its plasma frequencies missed the measured ones by 13% in the median and were mostly too high, most of all in the magnets Fe and FeSn, at 1.7 and 2.6 times the measured."}, "notes": ["BoltzTraP2 interpolated the bands from 276 irreducible k-points. The sums over the Fermi surface are at 300 K, without spin–orbit coupling. The plasma frequency is Drude's, unscreened. All electrons are taken to have one mean free path λ, which isn't calculated. Correlations that make electrons heavier are left out."], "values": {"plasma_frequency_eV": 4.49, "rms_fermi_velocity_1e5_m_per_s": 5.65, "resistivity_times_mean_free_path_1e-16_ohm_m2": 14.5, "lowest_plasma_frequency_eV": 3.61, "highest_plasma_frequency_eV": 4.87, "resistivity_times_mean_free_path_along_best_axis_1e-16_ohm_m2": 12.2, "resistivity_times_mean_free_path_along_worst_axis_1e-16_ohm_m2": 23.3}, "structure": {"origin_choice": 2, "cell": {"a": 4.36, "c": 10.204}, "sites": [["Sr", "2c", 0.25, 0.25, 0.2496], ["Ir", "2c", 0.25, 0.25, 0.6285], ["Pd", "2a", 0.75, 0.25, 0], ["Al", "2b", 0.75, 0.25, 0.5], ["Al", "2c", 0.25, 0.25, 0.8755]], "relaxed_in": "r²SCAN", "starting_structure": "a calculated one from the Open Quantum Materials Database"}, "ground_state": {"method": "r²SCAN", "program": "dft", "energy_above_hull_meV_per_atom": 40, "magnetic_order": "none"}, "notes_on_the_results": {"notes": ["The plasma frequency is 4.87 eV in the ab plane and 3.61 along c, with a root mean square of 4.49. On their own k-mesh, these sums have 0.47 states per eV and atom at the Fermi level.", "The resistivity times λ is 12.2 × 10⁻¹⁶ Ω m² in the ab plane and 23.3 along c, with a harmonic mean of 14.5."]}, "run_times": {"this_property": ["r²SCAN single point with band energies (10 atoms, 256 k-points, bands at 50 k-points): 15 s on 4 vCPUs (AMD EPYC).", "r²SCAN single point with band energies, 4 runs (10 atoms, 256 k-points): from 9 s (bands at 276 k-points) to 15 s (bands at 320 k-points) on 16 vCPUs (AMD EPYC), summing to 49 s.", "BoltzTraP2, band interpolation and Boltzmann transport, 3 runs (10 atoms, 10 bands): from 5 s (276 irreducible k-points) to 6 s (115 irreducible k-points) on 4 vCPUs (AMD EPYC), summing to 17 s.", "Together these used 15 vCPU-minutes."]}}